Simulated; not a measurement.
{"material": "amorphous Ca₄₀Al₃₇Si₂₃ oxide", "nominal_atomic_percent": {"Al": 15.32, "Ca": 16.56, "O": 58.59, "Si": 9.52}, "how_its_cells_were_made": "The learned potential PET-MAD-S 1.6 cooled 6 melts of about 102 atoms (starting temperature 3600 to 3900 K) at 80 to 86 K/ps, with its pressure corrected to DFT's, to 45% of their starting temperature, and then to 300 K in a few ps. VASP, in r²SCAN+rVV10 without spin, then relaxed each glass's atoms and volume at 0 K. Springs kept the hot anions from pairing. So fast a quench leaves more disorder than a real glass has, and the composition may really crystallise or unmix.", "cells": 6, "density": {"method": "The volume that VASP's r²SCAN+rVV10 gave after the learned potential's quench.", "known_error": "It was 4% from the measured density (root mean square) in 45 oxide glasses and dense films.", "g_per_cm3": 2.91}, "thermal_conductivity": {"method": "Calculated by the harmonic theory of Allen and Feldman, in r²SCAN+rVV10 without spin, by our plane-wave PAW DFT code. That relaxed each cell's atoms again at its volume, to 0.003 eV/Å, and found its force constants by perturbation theory, at 500 eV and Γ. They were interpolated to 4×4×4 wavevectors, with the long-ranged forces of the Born charges. A mode's diffusivity sums its couplings to the others by the heat flux, and we gave that sum's delta function a Gaussian's standard deviation of 1.2 to 1.3 meV, which is four spacings of the lower half of the modes. The modes have Bose–Einstein statistics, and the structure is frozen at every temperature. Anharmonicity, the long free paths of sound waves, any electrons' heat and a film's interfaces are left out.", "known_error": "It usually reads low, and it failed its check on films. For about 55 bulk oxide glasses at room temperature, it gave a median 0.8 of the measured value, and 0.65 to 1.1 for eight in ten. About a quarter of those were measured as diffusivities, which we multiplied by our own heat capacities. For 19 oxide and nitride films the median was 0.8 too, but that range was 0.5 to 1.6, and it predicted the changes between one laboratory's films no better than assuming none. In–Zn and In–Ga–Zn oxides read 0.45 to 0.75, and no oxide of Hf or Zr could be checked. Other temperatures are nearly unchecked, and the cold values can be much lower still, as Si₃N₄'s was at 100 K.", "numerical_tests": "In tests on three to fourteen oxide cells each, other k-points, a higher cutoff or HSE06 moved the value at 300 K by under 2%. Twice the atoms moved Al₂O₃'s by 2%, and SiO₂'s by −1 ± 8%. VASP's force constants, with our own sum, agreed within 3% in two cells.", "cautions": ["Some of these results are doubtful; see the notes after them."], "at_300_k_w_per_m_k": 0.943, "its_standard_error_over_the_cells": 0.02, "by_cell_at_300_k_w_per_m_k": {"1": 0.937, "2": 0.955, "3": 0.984, "4": 0.961, "5": 0.969, "6": 0.851}, "thermal_diffusivity_at_300_k_mm2_per_s": 0.432, "by_temperature_w_per_m_k": {"100 K": 0.487, "150 K": 0.676, "200 K": 0.8, "250 K": 0.884, "300 K": 0.943, "400 K": 1.02, "500 K": 1.06, "600 K": 1.09}, "notes_on_the_results": {"cautions": ["In cell 6, some interpolated modes away from Γ are imaginary, and are left out."]}}, "minimum_thermal_conductivity": {"method": "Cahill and Pohl's formula, for comparison, with the speeds of sound from Voigt's averages of VASP's r²SCAN+rVV10 elastic constants. For those a learned potential proposed how the ions follow a strain.", "known_error": "For about 75 oxides and nitrides, the value at 300 K was a median 1.0 times the measured one, and 0.7 to 1.6 for eight in ten. Such cells' Young's moduli average about a fifth under the measured ones, so the speeds are probably a tenth low.", "longitudinal_and_transverse_speeds_km_per_s": [6.26, 3.36], "at_300_k_w_per_m_k": 1.1, "at_high_temperature_w_per_m_k": 1.3}, "thermodynamics": {"method": "Our harmonic sums over the same r²SCAN+rVV10 modes of our DFT code, at constant volume.", "known_error": "They weren't checked against measurements. They leave out anharmonicity, expansion, the glass transition and the configurational entropy.", "heat_capacity_j_per_g_k": {"100 K": 0.284, "150 K": 0.443, "200 K": 0.57, "250 K": 0.67, "300 K": 0.748, "400 K": 0.858, "500 K": 0.926, "600 K": 0.969}, "vibrational_entropy_at_300_k_j_per_k_and_mole_of_atoms": 16.7, "zero_point_energy_mev_per_atom": 83.2}, "vibrations": {"method": "Our sums over the same harmonic r²SCAN+rVV10 modes and Allen–Feldman diffusivities of our DFT code, with the cells pooled. A participation ratio is 1 where all atoms share a mode's energy equally.", "known_error": "They weren't checked against measurements. In four cells of various glasses, VASP's wavenumbers agreed within about 5 cm⁻¹ (root mean square). So small a cell describes the lowest band poorly, and overstates a localised mode's participation ratio.", "columns": ["per cent of the modes", "their mean diffusivity in mm²/s", "per cent of the conductivity at 300 K", "their mean participation ratio at Γ", "per cent of the infrared intensity at Γ, by the Born charges of every cell"], "by_wavenumber_per_cm": {"0 to 100": [5.7, 0.857, 16.2, 0.32, 1.1], "100 to 200": [16.1, 0.593, 30.9, 0.4, 4.7], "200 to 300": [16.6, 0.479, 24.0, 0.45, 8.4], "300 to 400": [14.0, 0.364, 13.8, 0.45, 9.6], "400 to 500": [11.5, 0.28, 7.5, 0.4, 10.4], "500 to 600": [7.9, 0.198, 3.1, 0.31, 7.6], "600 to 700": [6.9, 0.162, 1.8, 0.24, 8.8], "700 to 800": [5.2, 0.129, 0.9, 0.14, 11.2], "800 to 900": [6.1, 0.117, 0.7, 0.12, 15.2], "900 to 1000": [6.8, 0.162, 0.8, 0.13, 14.8], "1000 to 1100": [3.1, 0.169, 0.3, 0.07, 7.6], "1100 to 1200": [0.2, 0.133, 0.0, 0.05, 0.5]}}, "dielectric_response": {"method": "Perturbation theory in r²SCAN+rVV10 by our DFT code, on a shifted 2×2×2 mesh, with the ions' part from the harmonic modes at Γ. One soft mode can dominate that part in a cell, so these are medians over every cell.", "known_error": "These weren't themselves checked against measurements. In 356 oxide cells both constants were a median 2% above those of a method in VASP, whose static constant erred by about 25% against measured oxides. That one was 1.6 to 1.8 times too high for five of nine films with much La or Zr, and only 0.4 to 0.6 of the four highest measured constants, those of Nb₂O₅, SrTa₂O₆, LaLuO₃ and a bismuth borate.", "electronic_dielectric_constant": 2.79, "static_dielectric_constant": 10.2, "mean_born_charges_e": {"Al": 2.59, "Ca": 2.36, "O": -1.84, "Si": 2.98}}, "run_times": ["r²SCAN+rVV10 relaxation, perturbation theory with a field and Allen–Feldman sums in our DFT code, 6 runs (97 to 104 atoms): 303 to 567 s each on 16 vCPUs (AMD EPYC)."]}